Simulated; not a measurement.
{"formula": "Zr4InC2As", "space_group": "P-6m2", "property": "orbital make-up of the electronic states", "method": {"name": "r²SCAN, with Löwdin's projections of the states", "program": "our DFT code", "known_error": "In our tests on 61 crystals, our DFT code and VASP agreed within 0.05 eV on a centre and 1 point on a share nine times in ten, but another choice of orbitals often changes a share by 10 to 60% of itself, and typically moves a centre by 0.1 eV, or by 0.3 for an early metal's d and 0.7 for a metal's p."}, "notes": ["Our DFT code projects the states on free atoms' orbitals, made orthogonal by Löwdin's method, and our own script averages over energy, so counts and shares are approximate.", "A shell's centre is the mean energy of the middle 80% of its filled states, over all its element's atoms, and its marks are the means around their 10% and 90% points. Its count includes its share of the bonds, so a formally empty shell has one too.", "Energies are from the Fermi level, and states are counted down to −17 eV. A shell may have gaps between its marks, so its centre is a mean and needn't be a level. Weight in a distant band can pull a mark far out, and the centre too.", "Densities of states are of both spins, and are converged to about 5%, except beside narrow peaks and in dips. Those at the Fermi level are averaged over about 0.1 eV, so beside a steep edge they take in its tail.", "The rest of the states lies in shells that aren't named, such as most elements' outer s, or in no orbital, as between the atoms. Most metals' empty p shells aren't projected on, so their neighbours' counts and shares take in part of that weight.", "These states are calculated without spin–orbit coupling, which would split In 5p."], "values": {"filled_shells": {"Zr 4d": {"electrons_per_atom": 2.9, "centre_eV": null, "lower_mark_eV": null, "upper_mark_eV": -0.4}, "In 5s": {"electrons_per_atom": 1.2, "centre_eV": -5.11, "lower_mark_eV": -7.4, "upper_mark_eV": -2.3}, "In 5p": {"electrons_per_atom": 2.2, "centre_eV": -2.03, "lower_mark_eV": null, "upper_mark_eV": -0.6}, "C 2p": {"electrons_per_atom": 3.3, "centre_eV": -3.02, "lower_mark_eV": -4.3, "upper_mark_eV": -2.1}, "As 4s": {"electrons_per_atom": 1.5, "centre_eV": -10.83, "lower_mark_eV": -11.9, "upper_mark_eV": -8.5}, "As 4p": {"electrons_per_atom": 3.7, "centre_eV": -2.81, "lower_mark_eV": -4.8, "upper_mark_eV": -0.6}}, "states_at_the_fermi_level_per_eV_per_atom": 0.41, "mean_states_per_eV_per_atom_in_ranges_from_the_fermi_level": {"−1.5 to 0 eV": 0.55, "−0.3 to 0 eV": 0.49, "0 to 0.3 eV": 0.35, "0 to 1.5 eV": 0.32}, "shares_at_the_fermi_level_percent": {"Zr 4d": 75, "As 4p": 11, "In 5p": 6, "C 2p": 4, "In 5s": 1, "the rest": 3}, "states_at_the_fermi_level_per_eV_per_atom_of_its_element": {"Zr 4d": 0.61, "In 5s": 0.03, "In 5p": 0.18, "C 2p": 0.072, "As 4s": 0.009, "As 4p": 0.35}}, "structure": {"cell": {"a": 3.419, "c": 13.814}, "sites": [["Zr", "2g", 0, 0, 0.3609], ["Zr", "2h", "1/3", "2/3", 0.1804], ["In", "1a", 0, 0, 0], ["C", "2i", "2/3", "1/3", 0.2684], ["As", "1d", "1/3", "2/3", 0.5]], "relaxed_in": "r²SCAN", "starting_structure": "a calculated one from the Open Quantum Materials Database"}, "ground_state": {"method": "r²SCAN", "program": "our DFT code", "energy_above_hull_meV_per_atom": 48, "magnetic_order": "none"}, "notes_on_the_results": {"notes": ["Part of Zr 4d lies far down, among the s bands, which pull its lower mark down to −7.6 eV, and can pull its centre too, which comes out at −2.51 eV, so neither is given as a value.", "Part of In 5p lies far down, among the s bands, which pull its lower mark down to −5.9 eV, so that isn't given as a value.", "Within 1.5 eV of the Fermi level the density of states, per eV and atom and averaged over about 0.1 eV, is highest (0.90) at −1.05 eV. It stays above half of that from −1.28 to −0.78 eV. Within 1.5 eV of the Fermi level it is lowest (0.21) at +0.55 eV."]}, "run_times": {"this_property": ["Our DFT code, r²SCAN single point with density of states (8 atoms, 432 k-points, 2,420-point k-mesh for the density of states): 54 s on 4 vCPUs (AMD EPYC)."]}}